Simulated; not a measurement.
{"film": "amorphous In–Ga oxide (In:Ga = 1:1)", "defect": "one added H", "method": "Plane-wave PAW DFT in VASP 6.6.1, with the potentials In_d, Ga_d_GW, Zn, O and H, at 450 eV, in a periodic amorphous cell of about 72 metal atoms, made self-consistent at the one k-point (¼, ¼, ¼). Each run begins with a rough one in PBEsol, which in a charged cell gives a BRMIX warning, as it starts from neutral atoms. Every run is a single point at a structure that r²SCAN relaxed in our DFT code, in a cell that a learned potential had quenched. A defect's structure is a minimum from a search about one site. It needn't be the lowest there, nor its charge the stable one. The cell has one defect for about 100 O, and a uniform background cancels any charge. Its O are matched to the perfect film's by the least movement, which also names any vacant site, and a distance from the defect is from the nearest of that site and its H. r²SCAN and LAK are meta-GGAs, and HSE06 is a screened hybrid. A shift is a core electron's binding energy, as XPS sees it, less its element's mean in the perfect cell. An initial-state shift has no hole, and is that of the depth of r²SCAN's 1s level, for the metals too. A shift with the hole comes from the cost in total energy of taking an electron from one atom's O 1s, In 3d, Ga 2p or Zn 2p shell and out of the cell, while the valence electrons relax, without spin, and the atoms and the other core electrons are held. That cost less the 1s level's depth is set against its mean over eight O, or two atoms of that metal, drawn at random from the perfect cell, and the difference is added to the initial-state shift. A defect's cell is aligned with the perfect one on the levels of the half of the atoms that lie furthest from the defect. The atoms described are any hydroxyl's O, the nearest metal to any H on metal and, where electrons are trapped, the nearby metal or pair of metals whose spheres gain most s electrons in r²SCAN. Beside an H, those must also match the metals that hold the electrons in our DFT code. If that leaves no O or no metal, the most changed one is added, which is that within 4 Å whose 1s level the defect moves most, up or down. In, Ga and Zn count as bonded to O within 2.65, 2.35 and 2.5 Å, and to H within 2.45, 2.2 and 2.25, and H to O within 1.3.", "film's_making": "The film is modelled by 8 cubic, periodic and stoichiometric cells of 180 atoms, with no surface and no hydrogen of their own. A learned potential cooled each from a melt, at 10 K/ps from 1,900 to 700 K, at no pressure. r²SCAN relaxed the cells to zero pressure, though a cube keeps a shear stress of about 1 GPa, and aged them: it put a vacancy (neutral, and +2) or a proton at each O, or a hydride beside each metal atom, relaxed, undid that and relaxed again, and kept any form that was over 0.04 eV lower with no O–O or metal–metal bond. A wider search can still find lower ones. A sputtered or ALD film isn't made so, and its structure may differ.", "known_errors": "An initial-state shift can have the wrong sign beside a defect: in our first 450 or so defects, r²SCAN's hole added 0.4 to 1.0 eV at a hydroxyl, and took 0.3 to 1.0 eV from a metal with trapped electrons, 0.2 ± 0.1 from a hydride's metal and 0.1 ± 0.2 from an O beside a vacancy. Beside a charged defect that was alone, with no free carriers, the shifts would be roughly 0.2 eV higher for each positive charge and lower for each negative one, which can be 100% of them, and that isn't added. The few drawn atoms leave the zero of the shifts with a hole unsure by about 0.04 eV, or 8% of a shift of 0.5 eV. In five defects' cells, a cutoff of 600 eV or four k-points moved r²SCAN's shifts by at most 0.01 eV, or 2% of their mean size. Between gases, such shifts were within about 5% of those of PySCF with all electrons, though each metal had only two or three gases. No larger cell was tried, and no second code has repeated a film.", "lab_check": "Against hydroxyls' measured O 1s shifts in eight crystalline hydroxides and oxyhydroxides, r²SCAN's were 14% (0.16 eV) off on average, mostly too small, which passes our bar of 25%. LAK's and HSE06's were 12% off. In amorphous InGaZnO₄, ZnGa₂O₄ and ZnAl₂O₄, seven separations of O 1s from a metal's line, less the same in that metal's own oxide, were 92% (0.23 eV) off in r²SCAN, which misses that bar, though the sources themselves scatter by 0.1 to 0.3 eV. The shifts of metal–metal bonds in GaSe and InSe had the right sign and were 33% too small, but are too few for a test. No shift at a vacancy or a hydride was checked.", "series": "XPS shifts: added H atoms in amorphous In–Ga oxide (In:Ga = 1:1)", "cell": {"name": "cell 7, site 116", "atoms_with_no_defect": "In36 Ga36 O108", "side_Å": 13.26, "film's_density_g/cm³": 6.02}, "charge": "−1", "hydrogen_is": "a hydroxyl", "atoms_within_4_Å_of_the_defect_or_described_below,_by_their_numbers_in_this_cell,_xyz_in_Å": "H 180: 0.00 0.00 0.00; O 96: -0.53 -0.84 -0.01; O 116: 0.83 1.29 0.12; Ga 60: 0.87 0.91 1.98; Ga 68: -0.39 2.41 -0.77; In 15: -1.68 -0.80 -1.78; O 142: 1.81 -1.02 -1.56; Ga 41: 2.45 0.67 -0.97; O 162: -0.91 0.64 2.48; In 26: 0.71 -2.61 -0.35; O 106: -1.29 1.40 -2.00; In 31: -1.89 -1.40 1.71; O 125: 1.51 -0.83 2.35; O 137: -2.86 0.14 0.68; Ga 39: -2.33 1.62 1.61; O 84: -1.08 -2.90 -1.40; O 152: 3.17 0.83 0.95; O 150: -1.58 2.96 0.61; O 156: -0.45 -2.95 1.67; O 168: 1.75 1.46 -2.63; In 4: 1.23 -0.39 -3.55; O 176: -0.69 -1.14 -3.59; Ga 55: 3.32 -0.71 2.01; In 0: 3.48 -2.92 -0.15", "about_this_form": ["Its H is bonded as at charge +1, and metals nearby trap the two further electrons. Except in Ga-rich films with no In, such forms nearly always lie over their site's form at +1 in HSE06, even with the Fermi level at the conduction edge.", "The film doesn't go back once this defect is undone, so its changes include a lasting rearrangement."], "atoms": [{"line": "O 1s of atom 96", "is": "a hydroxyl's O", "neighbours_(and_how_many_O_each_metal_has)": "In at 2.11 Å (5 O), In at 2.18 Å (5 O), In at 2.27 Å (6 O); H at 0.995 Å", "from_the_defect_Å": 0.99, "in_the_perfect_film": "Ga at 2.00 Å (5 O), In at 2.09 Å (5 O), In at 2.13 Å (6 O)", "moved_from_there_Å": 3.6, "initial-state_shift_in_r²SCAN_eV": 0.2, "of_which_the_change_from_the_perfect_film_eV": 0.52, "shift_with_the_hole_eV": {"r²SCAN": 0.68, "LAK": 0.76, "HSE06": 0.67}}, {"line": "In 3d of atom 0", "is": "a metal with a share of the trapped electrons", "neighbours": "O at 2.06, 2.11 and 2.24 Å; nearest metal In at 2.79 Å", "from_the_defect_Å": 4.55, "in_the_perfect_film": "O at 2.05, 2.05, 2.13, 2.33, 2.36 and 2.43 Å; nearest metal Ga at 3.02 Å", "moved_from_there_Å": 1.28, "s_electrons_gained_in_r²SCAN": 0.18, "initial-state_shift_in_r²SCAN_eV": 0.52, "of_which_the_change_from_the_perfect_film_eV": 0.18, "shift_with_the_hole_eV": {"r²SCAN": -0.1, "LAK": -0.1, "HSE06": -0.11}}, {"line": "In 3d of atom 26", "is": "a metal with a share of the trapped electrons", "neighbours": "O at 2.10, 2.18, 2.29, 2.35 and 2.39 Å; nearest metal In at 2.79 Å", "from_the_defect_Å": 2.73, "in_the_perfect_film": "O at 2.09, 2.09, 2.11, 2.18 and 2.19 Å; nearest metal Ga at 3.18 Å", "moved_from_there_Å": 0.17, "s_electrons_gained_in_r²SCAN": 0.07, "initial-state_shift_in_r²SCAN_eV": 0.26, "of_which_the_change_from_the_perfect_film_eV": 0.33, "shift_with_the_hole_eV": {"r²SCAN": -0.3, "LAK": -0.3, "HSE06": -0.35}}], "other_atoms_within_4_Å": {"columns": "the atom (and its neighbours), its distance from the defect in Å, its initial-state shift in r²SCAN, and the change in that from the perfect film, in eV", "rows": ["O 116 (Ga3) 1.54 0.46 0.30", "Ga 60 (4 O) 2.35 0.42 0.35", "Ga 68 (4 O) 2.56 -0.04 0.05", "In 15 (5 O) 2.58 -0.06 -0.22", "O 142 (In2Ga) 2.60 -0.44 -0.08", "Ga 41 (5 O) 2.72 0.17 0.19", "O 162 (In2Ga2) 2.72 0.28 0.08", "O 106 (In2Ga) 2.76 -0.21 -0.15", "In 31 (6 O, was 5 O) 2.91 -0.27 -0.32", "O 125 (Ga3) 2.91 0.45 0.69", "O 137 (In2Ga, was In3Ga) 2.94 -0.28 -0.92", "Ga 39 (4 O) 3.26 0.22 -0.24", "O 84 (In3) 3.39 -0.77 -0.49", "O 152 (Ga3) 3.41 0.36 0.02", "O 150 (InGa2) 3.41 0.39 -0.11", "O 156 (In2Ga) 3.41 0.16 0.15", "O 168 (InGa2) 3.49 -0.35 -0.02", "In 4 (5 O) 3.78 -0.02 0.14", "O 176 (In2Ga) 3.83 0.10 0.15", "Ga 55 (4 O, was 5 O) 3.95 0.14 0.39"]}, "initial-state_shifts_in_r²SCAN_of_the_cell's_107_O_other_than_a_hydroxyl's": {"mean_change_from_the_perfect_film_of_the_12_within_4_Å_eV": -0.03, "greatest_eV": {"here": 1.02, "at_the_same_sites_in_the_perfect_film": 1.08}, "number_over_+0.8_eV": {"here": 1, "at_the_same_sites_in_the_perfect_film": 2}}, "rough_addition_to_the_shifts_beside_the_defect_if_it_were_alone,_with_no_background_or_free_carriers,_as_a_point_charge_in_the_film's_calculated_static_permittivity_eV": -0.2, "mean_seconds_for_one_hole_on_16_vCPUs,_with_the_last_two_starting_from_r²SCAN's_orbitals": {"the start in PBEsol": 228, "r²SCAN": 397, "LAK": 560, "HSE06": 2431}, "run_times": ["r²SCAN ground state, with core levels and field gradients, in VASP, 2 runs (180 to 181 atoms): 663 to 869 s each on 16 vCPUs (AMD EPYC).", "single points with a core hole in r²SCAN, then LAK, then HSE06, in VASP, 3 runs (181 atoms): 2,809 to 4,129 s each on 16 vCPUs (AMD EPYC).", "LAK ground state, with core levels and field gradients, in VASP (181 atoms): 1,047 s on 16 vCPUs (AMD EPYC).", "HSE06 ground state, with core levels and field gradients, in VASP (181 atoms): 2,744 s on 16 vCPUs (Intel Xeon)."]}